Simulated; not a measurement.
{"formula": "Bi5FeTi3O15", "space_group": "P2_1", "property": "electric field gradients and quadrupole couplings", "method": {"name": "r²SCAN+U (U = 2.5 eV on Fe and 1.4 eV on Ti)", "program": "dft", "known_error": "In our tests on 74 crystals, none a known magnet or with a U, 83 quadrupole couplings lay typically 10% from the measured ones, but small ones can be far off, and in four salts with nearly degenerate d orbitals Fe's Mössbauer splittings were mostly 1.6 to 3 times too large."}, "notes": ["The gradients are for atoms at rest. Vzz is the tensor's principal value of largest size. A coupling is the size of eQVzz/h, for the isotope's tabulated quadrupole moment Q (Stone, IAEA, INDC(NDS)-0833, 2021, and for Bi arXiv:2503.19488). A site's number counts its element's sites in the structure's order. The gradients are calculated with harder PAW data than usual, which can change the gradients at elements other than Bi by about a tenth.", "Spin–orbit coupling is left out, which can move the gradients at and beside Bi. In our tests it moved some heavy elements' by next to nothing, and Bi's in Bi₂Se₃ by over half.", "The gradients are those of the magnetic state, whose order, uneven filling of the orbitals or slight distortion can give a site a gradient or an asymmetry that the structure's symmetry forbids. Where it makes a site's atoms differ, the largest is given. An NQR line leaves out the hyperfine field of that order, which would split it.", "The remaining notes are on the crystal's structure and ground state.", "In our tests on oxides, the gap in r²SCAN with a U missed measured ones by 0.5 eV on average, and was about as often too wide as too narrow.", "With spin–orbit coupling a gap in r²SCAN+U is usually too narrow, so it needn't be nearer the real one than the gap without.", "r²SCAN+U can choose the wrong magnetic order, or give one to a crystal that really has none."], "caution": "Some of these results are doubtful; see the notes after them.", "structure": {"cell": {"a": 5.46, "b": 5.503, "c": 20.693, "beta": 97.54}, "sites": [["Bi", "2a", 0.0056, -0.0262, 0.0615], ["Bi", "2a", 0.1534, 0.0052, 0.2952], ["Bi", "2a", 0.2602, 0.0148, 0.4968], ["Bi", "2a", 0.3553, 0, 0.7057], ["Bi", "2a", 0.4443, 0.9699, 0.9378], ["Fe", "2a", 0.2932, 0.5581, 0.5971], ["Ti", "2a", 0.0996, 0.5522, 0.1965], ["Ti", "2a", 0.1956, 0.5587, 0.403], ["Ti", "2a", 0.4004, 0.5496, 0.8023], ["O", "2a", 0.0024, 0.0602, 0.8878], ["O", "2a", 0.0072, 0.8793, 0.3934], ["O", "2a", 0.0973, 0.8793, 0.6082], ["O", "2a", 0.121, 0.8069, 0.7745], ["O", "2a", 0.1493, 0.3059, 0.7752], ["O", "2a", 0.1666, 0.6034, 0.4989], ["O", "2a", 0.22, 0.598, 0.3105], ["O", "2a", 0.2365, 0.7541, 0], ["O", "2a", 0.263, 0.2539, 0.0002], ["O", "2a", 0.3212, 0.8483, 0.2046], ["O", "2a", 0.3831, 0.5653, 0.8871], ["O", "2a", 0.3858, 0.3506, 0.2044], ["O", "2a", 0.4106, 0.5991, 0.6919], ["O", "2a", 0.4242, 0.3034, 0.4218], ["O", "2a", 0.4896, 0.7985, 0.4244]], "relaxed_in": "r²SCAN+U (U = 2.5 eV on Fe and 1.4 eV on Ti)", "starting_structure": "a calculated one from the Materials Project"}, "values": {"sites": {"Bi1": {"Vzz_1e21_V_per_m2": -43.1, "asymmetry": 0.46, "Vzz_axis": "at 19° to its shortest bond (to O)", "isotope": "209Bi", "quadrupole_coupling_size_MHz": 440, "highest_NQR_line_MHz": 72.1}, "Bi2": {"Vzz_1e21_V_per_m2": -16.9, "asymmetry": 0.52, "Vzz_axis": "at 28° to its shortest bond (to O)", "isotope": "209Bi", "quadrupole_coupling_size_MHz": 172, "highest_NQR_line_MHz": 28.1}, "Bi3": {"Vzz_1e21_V_per_m2": -14.6, "asymmetry": 0.96, "Vzz_axis": "at 23° to its shortest bond (to O)", "isotope": "209Bi", "quadrupole_coupling_size_MHz": 149, "highest_NQR_line_MHz": 22.8}, "Bi4": {"Vzz_1e21_V_per_m2": -30.1, "asymmetry": 0.1, "Vzz_axis": "at 25° to its shortest bond (to O)", "isotope": "209Bi", "quadrupole_coupling_size_MHz": 307, "highest_NQR_line_MHz": 51.1}, "Bi5": {"Vzz_1e21_V_per_m2": -44.3, "asymmetry": 0.42, "Vzz_axis": "at 18° to its shortest bond (to O)", "isotope": "209Bi", "quadrupole_coupling_size_MHz": 452, "highest_NQR_line_MHz": 74.2}, "Fe": {"Vzz_1e21_V_per_m2": 2.58, "asymmetry": 0.68}, "Ti1": {"Vzz_1e21_V_per_m2": 2.23, "asymmetry": 0.83, "isotope": "49Ti", "quadrupole_coupling_size_MHz": 13.3, "highest_NQR_line_MHz": 2.64}, "Ti2": {"Vzz_1e21_V_per_m2": 1.94, "asymmetry": 0.87, "isotope": "49Ti", "quadrupole_coupling_size_MHz": 11.6, "highest_NQR_line_MHz": 2.29}, "Ti3": {"Vzz_1e21_V_per_m2": 2.58, "asymmetry": 0.97, "isotope": "49Ti", "quadrupole_coupling_size_MHz": 15.4, "highest_NQR_line_MHz": 2.96}, "O1": {"Vzz_1e21_V_per_m2": -2.14, "asymmetry": 0.62, "isotope": "17O", "quadrupole_coupling_size_MHz": 1.32, "highest_NQR_line_MHz": 0.373}, "O2": {"Vzz_1e21_V_per_m2": -2.62, "asymmetry": 0.15, "isotope": "17O", "quadrupole_coupling_size_MHz": 1.62, "highest_NQR_line_MHz": 0.485}, "O3": {"Vzz_1e21_V_per_m2": -1.95, "asymmetry": 0.33, "isotope": "17O", "quadrupole_coupling_size_MHz": 1.21, "highest_NQR_line_MHz": 0.355}, "O4": {"Vzz_1e21_V_per_m2": -2.64, "asymmetry": 0.33, "isotope": "17O", "quadrupole_coupling_size_MHz": 1.63, "highest_NQR_line_MHz": 0.479}, "O5": {"Vzz_1e21_V_per_m2": -2.64, "asymmetry": 0.23, "isotope": "17O", "quadrupole_coupling_size_MHz": 1.63, "highest_NQR_line_MHz": 0.485}, "O6": {"Vzz_1e21_V_per_m2": -2.33, "asymmetry": 0.28, "isotope": "17O", "quadrupole_coupling_size_MHz": 1.44, "highest_NQR_line_MHz": 0.427}, "O7": {"Vzz_1e21_V_per_m2": 2.98, "asymmetry": 0.35, "isotope": "17O", "quadrupole_coupling_size_MHz": 1.84, "highest_NQR_line_MHz": 0.54}, "O8": {"Vzz_1e21_V_per_m2": -3.63, "asymmetry": 0.79, "isotope": "17O", "quadrupole_coupling_size_MHz": 2.25, "highest_NQR_line_MHz": 0.615}, "O9": {"Vzz_1e21_V_per_m2": -3.39, "asymmetry": 0.91, "isotope": "17O", "quadrupole_coupling_size_MHz": 2.1, "highest_NQR_line_MHz": 0.564}, "O10": {"Vzz_1e21_V_per_m2": -3.04, "asymmetry": 0.12, "isotope": "17O", "quadrupole_coupling_size_MHz": 1.88, "highest_NQR_line_MHz": 0.564}, "O11": {"Vzz_1e21_V_per_m2": -2.17, "asymmetry": 0.74, "isotope": "17O", "quadrupole_coupling_size_MHz": 1.34, "highest_NQR_line_MHz": 0.371}, "O12": {"Vzz_1e21_V_per_m2": -3.19, "asymmetry": 0.1, "isotope": "17O", "quadrupole_coupling_size_MHz": 1.97, "highest_NQR_line_MHz": 0.591}, "O13": {"Vzz_1e21_V_per_m2": 3.0, "asymmetry": 0.81, "isotope": "17O", "quadrupole_coupling_size_MHz": 1.86, "highest_NQR_line_MHz": 0.507}, "O14": {"Vzz_1e21_V_per_m2": 0.57, "asymmetry": 0.15, "isotope": "17O", "quadrupole_coupling_size_MHz": 0.351, "highest_NQR_line_MHz": 0.105}, "O15": {"Vzz_1e21_V_per_m2": -2.14, "asymmetry": 0.83, "isotope": "17O", "quadrupole_coupling_size_MHz": 1.32, "highest_NQR_line_MHz": 0.36}}}, "ground_state": {"method": "r²SCAN+U", "program": "dft", "energy_above_hull_meV_per_atom": 10, "magnetic_order": "antiferromagnetic"}, "notes_on_the_results": {"notes": ["By Löwdin's projections, Bi1's p orbital along the axis of Vzz holds 0.62 electrons, and the two across it 0.51 each on average; Bi4's p orbital along the axis of Vzz holds 0.59 electrons, and the two across it 0.51 each on average; Bi5's p orbital along the axis of Vzz holds 0.62 electrons, and the two across it 0.51 each on average. These counts move charge from anions to cations, so they compare only between sites with like neighbours, and to about 0.03 electron. In our tests an imbalance of under 0.2 electron followed the gradient poorly.", "Where the asymmetry is near 1, Vzz's sign and axis say little.", "The remaining notes are on the crystal's structure and ground state.", "The ground state's band edges weren't searched for again with spin–orbit coupling, so its gap with that may be too wide."]}, "run_times": {"this_property": ["r²SCAN+U single point with electric field gradients (96 atoms, 36 k-points, spin-polarised, 800 eV cutoff): 11 min on 32 vCPUs (AMD EPYC).", "r²SCAN+U single point (96 atoms, 36 k-points, spin-polarised): 13 min on 16 vCPUs (AMD EPYC).", "Together these used 9.1 vCPU-hours."]}}